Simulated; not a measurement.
{"formula": "BiIn2S4", "space_group": "Imma", "property": "Seebeck coefficient against doping and temperature", "of": {"carriers": "electrons"}, "method": {"name": "Boltzmann equation at a constant relaxation time, on HSE06's bands with spin–orbit coupling, as our own script fitted them to its levels and r²SCAN's", "program": "The DFT code and BoltzTraP2 26.3.1", "known_error": "In our tests on five undoped semimetals at 300 K, it had the wrong sign in two, and missed the measured coefficients by 8 to 79 μV/K, while it gave another, Fe₂VAl, a false gap of about 1 eV. In later tests with the DFT code on ScAs and WSi₂, whose bands overlap by over 1 eV, it had the right signs, and missed their small coefficients by up to 7 μV/K. Our only test on a doped crystal whose bands overlap by over 0.1 eV in r²SCAN was Cu₃SbSe₄, which is really a semiconductor, and there it missed measured coefficients by up to 370 μV/K."}, "notes": ["Each mass is that of one parabolic band with as many electrons and the same conductivity or Seebeck coefficient. Those are of the electrons alone, and count the undoped crystal's own among them.", "The values without an axis are for grains of all orientations side by side.", "While one sign of carrier conducts, the coefficient depends on how the relaxation time changes with energy, and not on its length. The second set of values has scattering in proportion to the density of states, which in doped crystals missed measurements by more, nearly always falling short, and sometimes had the wrong sign. Among undoped semimetals it had the measured sign in CoSi, NbP, NbAs, TaAs and ScAs, but on r²SCAN's bands not in Fe₂VAl.", "Doping only moves the Fermi level in the static crystal's bands, which is crude at 10²¹ per cm³. Phonon drag and polarons are left out, and whether the crystal can be so doped or so heated isn't calculated.", "The remaining notes are on the crystal's structure and ground state.", "Another structure of this formula, one built by analogy with a form of BiGa₂S₄, in space group P4/nnc, lies 79 meV per atom below the crystal."], "caution": "Some of these results are doubtful; see the notes after them.", "values": {"net_doping_per_cm3": [1e+18, 1e+19, 1e+20, 1e+21], "seebeck_coefficient_microvolt_per_K": {"300 K": [-5, -5, -5, -3], "600 K": [-8, -8, -8, -6], "900 K": [-11, -11, -11, -8]}, "seebeck_coefficient_with_scattering_by_density_of_states_microvolt_per_K": {"300 K": [11, 11, 11, 5], "600 K": [20, 20, 20, 19], "900 K": [28, 28, 28, 30]}, "seebeck_coefficient_by_axis_microvolt_per_K": {"a": {"300 K": [-1, -1, -1, 1], "600 K": [-3, -3, -2, 1], "900 K": [-6, -6, -5, -2]}, "b": {"300 K": [-8, -8, -8, -8], "600 K": [-15, -15, -15, -14], "900 K": [-19, -19, -19, -17]}, "c": {"300 K": [-2, -2, -2, 1], "600 K": [-2, -2, -2, 3], "900 K": [-3, -3, -3, 3]}}, "conductivity_over_relaxation_time_1e18_per_ohm_m_s": {"300 K": [200, 200, 200, 210], "600 K": [200, 200, 200, 210], "900 K": [200, 200, 200, 200]}, "conductivity_over_relaxation_time_by_axis_1e18_per_ohm_m_s": {"a": {"300 K": [150, 150, 150, 150], "600 K": [150, 150, 150, 150], "900 K": [150, 150, 150, 150]}, "b": {"300 K": [270, 270, 270, 290], "600 K": [270, 270, 270, 290], "900 K": [260, 260, 270, 290]}, "c": {"300 K": [180, 180, 180, 180], "600 K": [180, 180, 180, 180], "900 K": [180, 180, 180, 180]}}, "undoped_seebeck_coefficient_microvolt_per_K": {"300 K": -5, "600 K": -8, "900 K": -11}, "undoped_seebeck_coefficient_with_scattering_by_density_of_states_microvolt_per_K": {"300 K": 11, "600 K": 20, "900 K": 28}, "undoped_seebeck_coefficient_by_axis_microvolt_per_K": {"a": {"300 K": -1, "600 K": -3, "900 K": -6}, "b": {"300 K": -8, "600 K": -15, "900 K": -19}, "c": {"300 K": -2, "600 K": -2, "900 K": -3}}, "undoped_conductivity_over_relaxation_time_1e18_per_ohm_m_s": {"300 K": 200, "600 K": 200, "900 K": 200}, "undoped_conductivity_over_relaxation_time_by_axis_1e18_per_ohm_m_s": {"a": {"300 K": 150, "600 K": 150, "900 K": 150}, "b": {"300 K": 270, "600 K": 270, "900 K": 260}, "c": {"300 K": 180, "600 K": 180, "900 K": 180}}, "undoped_carriers_of_each_sign_per_cm3": {"300 K": 2.4e+21, "600 K": 2.4e+21, "900 K": 2.4e+21}, "fermi_level_above_the_conduction_band_bottom_eV": {"300 K": [1.42, 1.42, 1.43, 1.5], "600 K": [1.41, 1.41, 1.42, 1.49], "900 K": [1.4, 1.4, 1.41, 1.48]}, "conductivity_mass_in_electron_masses": {"300 K": [0.66, 0.67, 0.67, 0.72], "600 K": [0.67, 0.67, 0.67, 0.73], "900 K": [0.68, 0.68, 0.68, 0.75]}, "seebeck_mass_in_electron_masses": {"300 K": [0.85, 0.85, 0.87, 0.89], "600 K": [0.76, 0.76, 0.77, 0.83], "900 K": [0.72, 0.72, 0.73, 0.78]}, "highest_power_factor_over_relaxation_time_1e10_W_per_m_K2_s": {"300 K": 0.43, "600 K": 1.2, "900 K": 2.4}, "doping_at_that_power_factor_per_cm3": {"300 K": 2e+20, "600 K": 1e+17, "900 K": 1e+17}, "seebeck_coefficient_at_that_power_factor_microvolt_per_K": {"300 K": -5, "600 K": -8, "900 K": -11}, "overlap_of_these_bands_eV": 2.12}, "structure": {"cell": {"a": 7.875, "b": 8.095, "c": 11.25}, "sites": [["Bi", "4a", 0, 0, 0], ["In", "4c", 0.25, 0.25, 0.25], ["In", "4e", 0, 0.25, 0.6342], ["S", "8h", 0, 0.024, 0.2501], ["S", "8i", 0.2487, 0.25, 0.0102]], "relaxed_in": "r²SCAN+rVV10", "starting_structure": "a calculated one from the Alexandria database"}, "ground_state": {"method": "r²SCAN+rVV10", "program": "dft", "energy_above_hull_meV_per_atom": 120, "magnetic_order": "none"}, "notes_on_the_results": {"notes": ["The bands are r²SCAN's, corrected by a fit to HSE06's own levels at 36 k-points. Near the edges the fit misses a point that is left out of it by about 5 meV, on average.", "The bands have an overlap of 2.12 eV, against an overlap of 1.91 eV in r²SCAN with spin–orbit coupling. A narrow gap or an overlap can change much with the method, and these results with it. HSE06 was made self-consistent on a thin k-mesh, which can widen a narrow gap by about 0.05 eV.", "Within 0.3 eV of their bottom, the conduction bands have minima at Γ (one valley).", "BoltzTraP2 interpolated the bands from 706 k-points that symmetry leaves distinct, and misses further points in and around the overlap by about 4 meV.", "If the real crystal has a gap, even HSE06 may leave it too narrow or closed, since the structure was relaxed without one, which can move the bonds that set it.", "The undoped crystal's own electrons and holes change the coefficient by 10 μV/K or more up to 10²¹ per cm³ at 300 K, up to 10²¹ at 600 K and up to 10²¹ at 900 K, and the second set's often at heavier doping and lower temperature too. Those values hang on the overlap, and on giving electrons and holes the same relaxation time.", "The undoped values hang on the overlap, and the coefficient above all on the assumption that electrons and holes have the same relaxation time. At 300, 600 and 900 K the two sets disagree even in its sign, so the bands alone don't settle it.", "The highest power factor is sought among the dopings of 10¹⁷ to 10²¹ per cm³ that give the coefficient the carriers' own sign, and leave the Fermi level within 0.5 eV of the overlap. At 600 and 900 K it is still rising at one of those limits. At 300, 600 and 900 K its coefficient is under 100 μV/K in size, so the carriers' own conduction of heat would leave a poor thermoelectric.", "The remaining notes are on the crystal's structure and ground state.", "Spin–orbit coupling takes the ground state's density of states at the Fermi level from 0.25 to 0.30 per eV per atom."]}, "run_times": {"this_property": ["r²SCAN single point (14 atoms, 3×3×3 k-mesh): 8 s on 4 vCPUs (AMD EPYC).", "r²SCAN single point (14 atoms, 288 k-points): 7 s on 16 vCPUs (AMD EPYC).", "r²SCAN single point with band energies (14 atoms, 5×5×5 k-mesh, bands at 102 k-points): 12 s on 16 vCPUs (AMD EPYC).", "r²SCAN+SOC single point with band energies, 12 runs (14 atoms, 144 k-points): from 26 s (bands at 6 k-points) to 1.8 min (bands at 84 k-points) on 16 vCPUs (Intel Xeon), summing to 15 min.", "Gaussian-process model of a hybrid's correction to the bands, 3 runs: 1 to 2 s each on 4 vCPUs (AMD EPYC), summing to 5 s.", "HSE06+SOC single point with band energies, 2 runs (14 atoms, 16 k-points, light settings): 2.4 min (bands at 12 k-points) and 2.5 min (bands at 18 k-points) on 32 vCPUs (Intel Xeon).", "BoltzTraP2, band interpolation and Boltzmann transport (14 atoms, 12 bands, 706 irreducible k-points): 17 s on 4 vCPUs (AMD EPYC).", "BoltzTraP2, band interpolation and search for valleys (14 atoms, 12 bands, 706 irreducible k-points): 12 s on 4 vCPUs (AMD EPYC).", "Together these used 6.7 vCPU-hours."]}}